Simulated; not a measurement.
{"title": "Selective deposition: MoO₂Cl₂ [dichlorodioxomolybdenum] on a layer of the inhibitor SiMe₃(NMe₂) [(dimethylamino)trimethylsilane] on Mo(110), with half a layer of O in threefold hollows (2×1)", "layer": {"each_molecule_binds_by": "SiMe₃(NMe₂) → SiC₃H₉* + C₂H₆N*", "molecules_in_the_full_cell": 2, "molecules_per_nm2": 1.1, "note": "The layer is taken as given here, whether or not it would form and last at a process's temperature."}, "notation": "A star marks what is bound to the surface, and an inhibitor's group is written as its formula in square brackets.", "series": [{"series": "Selective deposition: MoO₂Cl₂ [dichlorodioxomolybdenum] on a layer of SiMe₃(NMe₂) [(dimethylamino)trimethylsilane] on each surface", "what_changes": "the surface"}, {"series": "Selective deposition: each precursor on a layer of SiMe₃(NMe₂) [(dimethylamino)trimethylsilane] on Mo(110), with half a layer of O in threefold hollows (2×1)", "what_changes": "the precursor"}, {"series": "Selective deposition: MoO₂Cl₂ [dichlorodioxomolybdenum] on a layer of each inhibitor on Mo(110), with half a layer of O in threefold hollows (2×1)", "what_changes": "the inhibitor"}], "method": {"slab": "The slab was cut from the bulk crystal, with 4 atomic layers. The lowest 2 are held at the bulk's places. Its pattern was then repeated in a wider cell. Learned potentials proposed the layer's packing. For this record DFT relaxed all but the 52 held atoms of the slab's 161 (Mo₁₀₄Si₂C₁₀H₃₀N₂O₁₃), in a periodic cell of 13.70 by 14.32 Å at 112° (1.82 nm²) that is 25 Å high. Those atoms and that height are the full layer's.", "dft": "Plane-wave PAW DFT, with a cutoff of 540 eV (around which the plane waves fade out), a 2×2 mesh of k-points shifted from Γ by 0.5 and 0.5 of a step, Gaussian smearing of 0.2 eV and a dipole correction. Each gas is one molecule in a box, at the same cutoff. Structures were converged on r²SCAN+rVV10's own forces, to 0.05 eV/Å, or at worst 0.1, unless a doubt says otherwise, by our optimiser, in which a learned potential only chooses the next point. Each energy is then a single point with a search for lower electronic states, magnetic ones included. The values in optB88-vdW and rev-vdW-DF2 are such single points on r²SCAN+rVV10's structures, and not those methods' own minima or saddles.", "search": "The structures were proposed by the potential PET-MAD (PET-MAD-S 1.6, learned from r²SCAN without spin), with D3(BJ) added. For binding, the whole precursor was dropped on the layer from up to 32 starts, and the lowest were briefly annealed with the layer. A reaction's own start counts as bound too, unless the potential's way in to it has a hump that would hinder it. A lower start behind such a hump is noted, or listed as a reaction if it binds by over 1.8 eV. Each search's energies count from the lowest, in DFT, of a few forms of the layer alone, among them any lower one that it had itself made. These reactions were searched, unless a note says otherwise: the sort that is fastest on the clean face and up to two others, at the roomiest places that the layer leaves, and the likeliest of a few sorts of attack on the inhibitor. For each, the precursor was lowered into the layer from up to 32 starts, held with its bonds half made, and annealed. The lowest structures were climbed to saddles, or scanned along those bonds. Where the top was low, the precursor was also drawn back out by stages, to look for a higher point on its way in. DFT then converged the best path's top and its products, but didn't follow the path between them. A saddle has a negative curvature in DFT along the reacting bonds, and may have soft unstable motions besides. Where none was reached, the top is a structure that springs held, without the springs' energy, which can lie above or below the true saddle. Where the way in has a top too, the values are for the one whose free energy at 500 K is estimated to be higher, and each rate takes whichever is higher by its own method and temperature. A second learned potential also annealed some of the best structures, and its structure is used where DFT found that clearly lower. A lower pose or path, or another reaction altogether, may exist.", "warnings": "The optimiser's points go through the program's interface for dynamics, which can warn of a trajectory's energy whenever the search jumps to an unrelated structure. A real change of electronic state at a given structure shows against its single point, and is then listed as a doubt.", "states": "All of these are r²SCAN+rVV10's, unless a key names another method. An atom's number is its place in the cell, and a bonded neighbour is any atom within about 1.3 times the sum of the covalent radii, which at a saddle can be a mere contact. Energies count from the surface before the step, with any arriving gas far away. Atoms' moments are Hirshfeld's. The dipole is the whole cell's, and is positive where its positive end is on top. The room above a site is the mean distance to the inhibitors' nearest heavy atom from points 1.5, 3 and 4.5 Å above it, each counted up to 6 Å. Positions are those of the precursor and the atoms that hold it, with the vacuum along +z.", "rates": "Rates are by transition-state theory, from each named method's energies on r²SCAN+rVV10's structures, with a value for each temperature. The spread is the range of the methods' logarithms. rev-vdW-DF2 and optB88-vdW are close kin, so their agreement shows little. Gases are ideal, with their translation, rigid rotation, symmetry number and spin. Vibrations from the clean face are r²SCAN+rVV10's harmonic ones for the same sort of state without the inhibitor, so they leave out any entropy that crowding takes. Estimated vibrations come from a rule of ours, which turns a gas's rigid motions into soft vibrations and is fitted to calculated ones, so their prefactors are only typical ones. On 919 calculated states, most of them outside that fit, it misses the free energy's thermal part by 12% on average (about 13-fold in a rate at 280 °C), and by far more with bulky ligands, so it's shifted to match a like calculated state where there is one. Every site is taken to cover 0.2 nm², to match the calculated one, to ignore its neighbours and to trap each molecule that strikes it while it's empty. Desorption follows from that by detailed balance. “At once” marks a constant over kT/h, about 10¹³ s⁻¹, where this theory fails and no spread is given. A reaction's rate is how fast an unreacted site is converted for good, if that were its only reaction. A product can fall back until its by-product leaves, or until a further step uses it up, which is assumed to take a second. Only the time that a site spends unreacted is counted, so a rate can exceed that step's. The rate includes the wait for a molecule, so it can't exceed the collisions, and methods that all reach that limit may still differ on the barrier. Tunnelling, other conformers and a weakly bound molecule's free gliding are left out, so the spread isn't the whole error. These are single steps on an ideal face, and not rates of growth."}, "known_errors": ["This method's transition states missed our check against measurements: r²SCAN+rVV10 put 18 of 19, mostly of small molecules on silicon and metals, lower against the gas than experiments do, and was off by 0.38 eV on average (76% of their mean size, or 3.7 decades in a rate at 250 °C), and rev-vdW-DF2 by 0.30 eV (59%). A second check judged r²SCAN+rVV10's mean errors by pass marks that we fixed beforehand. Its measurements are mostly of small molecules, and its desorptions mostly of weakly bound ones, near 200 K. The 55 free-energy barriers to desorption from metals were 22% off, mostly too high, which passes, but is no better than guessing one value for all (rev-vdW-DF2 was 30% off, mostly too low, and misses). Without Au and Ag r²SCAN+rVV10's error is 32%, which would miss. The 31 on bare oxides and graphite were 18% off, which passes (rev-vdW-DF2 was 29% off, and misses). The 20 prefactors of desorption were 1.5 decades off, mostly too high, which only just passes, but is no better than guessing one value for all. The 16 free-energy barriers to a first reaction on metals were 26% off, mostly too low, which misses (rev-vdW-DF2 was 26% off, mostly too low, and misses). The 14 free-energy barriers to a layer's decomposition on metals were 51% off, mostly too high, which misses, and is no better than guessing one value for all (rev-vdW-DF2 was 50% off, and misses). The worst was four times too high, in a perfect layer that left its fragments no free site, and 3 more layers gave no value. The 10 chances that a precursor reacts at a collision were 4.2 decades off, too high in 8, which misses, and is no better than guessing one value for all (rev-vdW-DF2 was 4.0 decades off, too high in 8, and misses). About half of those references are our estimates from the dose that saturates a face, whereas the calculation is for its best site. The 12 chances that H₂ or CH₄ reacts at a collision with a metal were 1.6 decades off, too high in 12, which passes (rev-vdW-DF2 was 1.0 decades off, too high in 10, and passes). The 43 full layers' densities were 27% off, which misses. On metals the outcome was right for 42 of 43 molecules that react on heating, and 18 of 27 that leave whole, which misses. Another 5 of its slowest cases hadn't ended. No rate was checked for a precursor of Mo, Ru or Hf, on a native oxide, or for any precursor on a layer.", "The layer is one packing in a small periodic cell, on an ideal slab, and a missing molecule repeats in every cell. A real layer has a range of gaps, and boundaries and dirt, and can spread aside to make room. A co-reactant can also change it, as by hydrolysing a silane's remaining ligands. So these numbers don't say whether a real film grows. No barrier in a layer has been checked against a measurement.", "Forty cases on layers were searched again, from another seed and with twice the effort. In r²SCAN+rVV10, 76 bound states moved by 0.06 eV on average (5% of the binding), and three were lower by 0.2 to 0.9 eV. 126 reactions' tops moved by 0.15 eV (13% of their mean distance from the gas's level): 12 were lower by 0.2 to 1.3 eV, and 14 higher by 0.2 to 1.0. So the fastest rate at 250 °C moved over a hundredfold on 17 of 75 faces. Both searches share their potentials and their rules for sites, and can miss the same path.", "Outside the rates, energies are electronic ones, extrapolated to no smearing, with no zero-point, thermal or entropy terms and no spin–orbit coupling. They hold for this slab and coverage, and the slab's size wasn't varied for this case.", "These are calculated steps on ideal slabs, and no forecast of whether or where a film grows, even where the methods agree. A rule that we built on such steps called 22 of 50 published cases of selective deposition rightly (44%), where always saying “no selectivity” gets 25."], "doubts": ["The pattern of O is borrowed from W(110)."], "on_the_full_layer": {"the_layer_alone": {"room_above_the_roomiest_site_Å": 3.6, "work_function_eV": 3.79, "dipole_e_Å": 0.98}, "binding": {"doubts": ["Some of these results are doubtful; see the notes after them."], "value": {"quantity": "adsorption energy of the whole precursor, which is negative where it binds", "eV": {"r²SCAN+rVV10": -2.44, "optB88-vdW": -2.17, "rev-vdW-DF2": -2.09}, "agreement": "The slab's 3 methods with dispersion agree on the sign, and span 0.35 eV, or 14% of r²SCAN+rVV10's value."}, "held_by": "bonding of its Mo to the face's Mo, bonding of its O to the face's Mo, bonding of its Cl to the face's Mo and bonding of its Mo to the face's O", "shortest_distances_Å": {"its O to the face's Mo": 2.05, "its Mo to the face's Mo": 2.6}, "height_of_its_Mo_above_the_undisturbed_layer's_highest_heavy_atom_Å": -1.4, "bader_charge_of_the_bound_molecule_e": -1.1, "notes_on_the_results": {"doubts": ["The search moved inhibitors by up to 1.9 Å across the face, and the energies include that. No barrier to those moves was calculated, so the layer may block more than this shows."]}}, "reactions": [{"sort": "scission of its Mo–Cl bond", "equation": "MoO₂Cl₂ → MoO₂Cl* + Cl*"}], "not_searched": ["No further reaction was searched, since in the learned potential the precursor reacts freely with the face itself."], "rates": {"celsius": [250, 400, 550], "gas_pressure_Pa": 10, "log10_collisions_with_a_site_per_second": [4.2, 4.2, 4.1], "the_whole_molecule": {"vibrations": "estimated", "entropy_of_adsorption_J_per_mol_K_at_400_C_and_1_bar": -189, "desorption": {"log10_prefactor_per_second_at_400_C": 17.8, "arrhenius_activation_energy_eV_at_400_C": {"r²SCAN+rVV10": 2.37, "rev-vdW-DF2": 2.02, "optB88-vdW": 2.1}, "log10_rate_constant_per_second": {"r²SCAN+rVV10": [-5.0, 0.1, 3.3], "rev-vdW-DF2": [-1.6, 2.7, 5.5], "optB88-vdW": [-2.4, 2.1, 5.0], "spread": [3.4, 2.6, 2.2]}}, "log10_share_of_sites_taken_if_it_did_not_react": {"r²SCAN+rVV10": [0.0, 0.0, -0.1], "rev-vdW-DF2": [0.0, 0.0, -1.4], "optB88-vdW": [0.0, 0.0, -0.9], "spread": [0.0, 0.0, 1.3]}}, "reactions": [{"equation": "MoO₂Cl₂ → MoO₂Cl* + Cl*"}]}}, "on_the_layer_with_one_molecule_missing": {"the_layer_alone": {"room_above_the_roomiest_site_Å": 5.9, "work_function_eV": 4.34, "dipole_e_Å": 0.42}, "binding": {"value": {"quantity": "adsorption energy of the whole precursor, which is negative where it binds", "eV": {"r²SCAN+rVV10": -2.59, "optB88-vdW": -2.35, "rev-vdW-DF2": -2.23}, "agreement": "The slab's 3 methods with dispersion agree on the sign, and span 0.36 eV, or 14% of r²SCAN+rVV10's value."}, "held_by": "bonding of its Mo to the face's O, bonding of its O to the face's Mo and bonding of its Mo to the face's Mo", "shortest_distances_Å": {"its O to the face's Mo": 2.05, "its Mo to the face's O": 2.04}, "height_of_its_Mo_above_the_undisturbed_layer's_highest_heavy_atom_Å": -1.1, "bader_charge_of_the_bound_molecule_e": -0.74}, "reactions": [{"sort": "scission of its Mo–Cl bond", "equation": "MoO₂Cl₂ → MoO₂Cl* + Cl*", "outcome": "DFT converged a saddle. On the way in between the inhibitors, the potential found no hump that lay above both its own top of the reaction and a level 1.1 eV under the gas.", "doubts": ["Some of these results are doubtful; see the notes after them."], "values": [{"quantity": "energy of the saddle, from the layer and the gas apart", "eV": {"r²SCAN+rVV10": -2.27, "optB88-vdW": -1.92, "rev-vdW-DF2": -1.87}, "agreement": "The slab's 3 methods with dispersion agree on the sign, and span 0.40 eV, or 18% of r²SCAN+rVV10's value."}, {"quantity": "barrier, from the bound precursor to the saddle", "eV": {"r²SCAN+rVV10": 0.32, "optB88-vdW": 0.43, "rev-vdW-DF2": 0.37}, "agreement": "The slab's 3 methods with dispersion span 0.11 eV, or 34% of r²SCAN+rVV10's value."}, {"quantity": "that top less the same reaction's on the clean face, each from its own reactants apart, in its own cell and at its own best site, which needn't be the same one", "eV": {"r²SCAN+rVV10": -0.15, "optB88-vdW": -0.19, "rev-vdW-DF2": -0.17}, "agreement": "The slab's 3 methods with dispersion agree on the sign, and span 0.04 eV, or 27% of r²SCAN+rVV10's value."}, {"quantity": "reaction energy with all the products on the surface, from the layer and the gas apart", "eV": {"r²SCAN+rVV10": -2.56, "optB88-vdW": -2.23, "rev-vdW-DF2": -2.23}, "agreement": "The slab's 3 methods with dispersion agree on the sign, and span 0.33 eV, or 13% of r²SCAN+rVV10's value."}], "states": [{"state": "the reaction's top", "energy_eV": -2.27, "lengths_Å": {"Mo140–Cl143": 2.55, "Mo140–Mo87": 2.86, "Cl143–Mo87": 2.6}, "height_of_its_Mo_above_the_undisturbed_layer's_highest_heavy_atom_Å": -1.3, "bonded_neighbours_Å": {"Mo87": "O113 2.11, 11 Mo at 2.58 to 3.35, Cl143 2.60", "Mo140": "O142 1.66, O141 1.95, Cl144 2.30, Cl143 2.55, Mo87 2.86, Mo89 2.90, Mo92 3.26", "Cl143": "Mo140 2.55, Mo87 2.60, Mo84 2.95"}, "bader_charges_e": {"Mo87": 0.46, "Mo140": 1.93, "Cl143": -0.58}, "moments_muB": {"cell": 0.89, "Mo87": -0.04, "Mo140": 0.61, "Cl143": 0.03}, "work_function_eV": 4.81, "dipole_e_Å": -0.05}, {"state": "the products on the surface", "energy_eV": -2.56, "lengths_Å": {"Mo140–Cl143": 3.38, "Mo140–Mo87": 2.79, "Cl143–Mo87": 2.62}, "height_of_its_Mo_above_the_undisturbed_layer's_highest_heavy_atom_Å": -1.5, "bonded_neighbours_Å": {"Mo87": "O113 2.08, Cl143 2.62, 11 Mo at 2.62 to 3.46", "Mo140": "O142 1.66, O141 1.91, Cl144 2.29, Mo87 2.79, Mo89 2.80, Mo92 3.06, Mo93 3.37", "Cl143": "Mo84 2.45, Mo98 2.58, Mo87 2.62"}, "bader_charges_e": {"Mo87": 0.59, "Mo140": 1.77, "Cl143": -0.55}, "work_function_eV": 4.72, "dipole_e_Å": 0.04}], "positions_Å": {"the reaction's top": "Mo84 6.23 3.07 12.67; Mo87 8.85 2.08 12.82; Mo89 11.24 1.09 12.72; Mo92 10.46 4.19 12.60; Mo93 12.96 3.05 12.76; Mo140 10.38 2.26 15.23; O141 12.11 1.96 14.38; O142 10.05 0.91 16.13; Cl143 8.00 3.14 15.03; Cl144 10.94 4.02 16.61"}, "notes_on_the_results": {"doubts": ["Its saddle wasn't followed down to the reactants and the products."]}}], "not_searched": ["No further reaction was searched, since in the learned potential the precursor reacts freely with the face itself."], "rates": {"celsius": [250, 400, 550], "gas_pressure_Pa": 10, "log10_collisions_with_a_site_per_second": [4.2, 4.2, 4.1], "the_whole_molecule": {"vibrations": "estimated", "entropy_of_adsorption_J_per_mol_K_at_400_C_and_1_bar": -189, "desorption": {"log10_prefactor_per_second_at_400_C": 17.8, "arrhenius_activation_energy_eV_at_400_C": {"r²SCAN+rVV10": 2.51, "rev-vdW-DF2": 2.16, "optB88-vdW": 2.28}, "log10_rate_constant_per_second": {"r²SCAN+rVV10": [-6.4, -1.0, 2.4], "rev-vdW-DF2": [-3.0, 1.7, 4.6], "optB88-vdW": [-4.1, 0.8, 3.9], "spread": [3.4, 2.7, 2.2]}}, "log10_share_of_sites_taken_if_it_did_not_react": {"r²SCAN+rVV10": [0.0, 0.0, 0.0], "rev-vdW-DF2": [0.0, 0.0, -0.6], "optB88-vdW": [0.0, 0.0, -0.2], "spread": [0.0, 0.0, 0.6]}}, "reactions": [{"equation": "MoO₂Cl₂ → MoO₂Cl* + Cl*", "note": "By r²SCAN+rVV10 at 250 °C its product mostly falls back, so its rate rests on the assumed further step, and would be higher if that is quicker.", "vibrations": "from the clean face and estimated", "over_its_transition_state_from_the_bound_molecule": {"log10_prefactor_per_second_at_400_C": 13.2, "arrhenius_activation_energy_eV_at_400_C": {"r²SCAN+rVV10": 0.37, "rev-vdW-DF2": 0.43, "optB88-vdW": 0.49}, "log10_rate_constant_per_second": {"r²SCAN+rVV10": [9.6, 10.4, 10.9], "rev-vdW-DF2": [9.1, 10.0, 10.6], "optB88-vdW": [8.6, 9.6, 10.3], "spread": [1.0, 0.8, 0.6]}}, "log10_reverse_rate_constant_per_second": {"r²SCAN+rVV10": [11.2, 11.8, 12.2], "rev-vdW-DF2": [10.5, 11.3, 11.8], "optB88-vdW": [11.0, 11.7, 12.1], "spread": [0.7, 0.5, 0.4]}, "log10_rate_of_first_reaching_its_product_per_site_per_second": {"r²SCAN+rVV10": [4.2, 4.2, 4.1], "rev-vdW-DF2": [4.2, 4.2, 4.1], "optB88-vdW": [4.2, 4.2, 4.1], "spread": [0.0, 0.0, 0.0]}, "log10_rate_per_site_per_second": {"r²SCAN+rVV10": [-1.6, -1.4, -1.3], "rev-vdW-DF2": [-1.3, -1.2, -1.7], "optB88-vdW": [-2.5, -2.1, -2.0], "spread": [1.2, 0.9, 0.7]}}]}}, "run_times": ["annealing of the layer with the learned potential PET-MAD and D3(BJ), 2 runs (139 to 161 atoms): 350 to 442 s each on 16 vCPUs (AMD EPYC, Intel Xeon).", "search for the precursor's poses on the layer with the learned potential PET-MAD and D3(BJ), 2 runs (144 to 166 atoms): 692 to 976 s each on 16 vCPUs (AMD EPYC).", "search for the precursor's reaction in the layer with the learned potential PET-MAD and D3(BJ), 2 runs (144 to 166 atoms): 2,069 to 2,918 s each on 16 vCPUs (AMD EPYC).", "r²SCAN+rVV10 relaxation of a molecule in the DFT code, with the learned potential PET-MAD choosing the steps (5 atoms): 22 s on 8 vCPUs (AMD EPYC).", "r²SCAN+rVV10 single point of a molecule in the DFT code, with a search for lower electronic states (5 atoms): 33 s on 8 vCPUs (AMD EPYC).", "r²SCAN+rVV10 relaxation, with the learned potential PET-MAD choosing the steps, 8 runs (139 to 166 atoms): 194 to 1,779 s each on 16 vCPUs (AMD EPYC, Intel Xeon).", "anneals by molecular dynamics, and relaxations with a learned potential, and not DFT, 6 runs (144 to 166 atoms): 57 to 117 s each on one shared H100.", "a run of the DFT code that needed more memory (166 atoms): 1,246 s on 16 vCPUs (Intel Xeon).", "r²SCAN+rVV10 single point, with a search for lower electronic states, 3 runs (144 to 166 atoms): 532 to 1,304 s each on 32 vCPUs (AMD EPYC, Intel Xeon).", "r²SCAN+rVV10 single point, with a search for lower electronic states, 7 runs (139 to 166 atoms): 1,093 to 4,739 s each on 16 vCPUs (AMD EPYC, Intel Xeon).", "r²SCAN+rVV10 search for a saddle in the DFT code, with the learned potential PET-MAD choosing the steps, 2 runs (144 to 166 atoms): 704 to 1,806 s each on 16 vCPUs (AMD EPYC).", "r²SCAN+rVV10 search for a saddle in the DFT code, with the learned potential PET-MAD choosing the steps, 2 runs (144 to 166 atoms): 738 to 3,991 s each on 32 vCPUs (AMD EPYC, Intel Xeon).", "rev-vdW-DF2 single point, with a search for lower electronic states, 5 runs (139 to 166 atoms): 463 to 1,614 s each on 16 vCPUs (AMD EPYC, Intel Xeon).", "optB88-vdW single point, with a search for lower electronic states, 5 runs (139 to 166 atoms): 514 to 1,963 s each on 16 vCPUs (AMD EPYC, Intel Xeon).", "rev-vdW-DF2 single point of a molecule in the DFT code, with a search for lower electronic states (5 atoms): 16 s on 8 vCPUs (AMD EPYC).", "optB88-vdW single point of a molecule in the DFT code, with a search for lower electronic states (5 atoms): 15 s on 8 vCPUs (AMD EPYC).", "rev-vdW-DF2 single point, with a search for lower electronic states, 3 runs (144 to 166 atoms): 244 to 975 s each on 32 vCPUs (AMD EPYC, Intel Xeon).", "optB88-vdW single point, with a search for lower electronic states, 3 runs (144 to 166 atoms): 371 to 862 s each on 32 vCPUs (AMD EPYC, Intel Xeon)."]}